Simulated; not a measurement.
{"formula": "Ca2SiO4", "space_group": "P2_1/m", "property": "band gap under pressure", "method": {"name": "r²SCAN, from cells of slightly less and more volume with the shape and atoms relaxed, at 0 K", "program": "dft", "known_error": "In our tests of r²SCAN on nine mostly stiff crystals without moments, the gap's dE/d ln V was on average 1.0 eV from the measured one and its dE/dP 7 meV per GPa, though a soft crystal's error per GPa can be many times that."}, "notes": ["The remaining notes are on the crystal's structure and ground state.", "The gap in r²SCAN is typically 20 to 30% too narrow, by our tests."], "structure": {"cell": {"a": 5.308, "b": 6.992, "c": 5.472, "beta": 115.65}, "sites": [["Ca", "2a", 0, 0, 0], ["Ca", "2e", 0.2895, 0.25, 0.649], ["Si", "2e", 0.6474, 0.25, 0.3479], ["O", "2e", 0.3046, 0.25, 0.226], ["O", "2e", 0.7629, 0.25, 0.6823], ["O", "4f", 0.2406, 0.5618, 0.7463]], "relaxed_in": "r²SCAN", "starting_structure": "a calculated one from the Alexandria database"}, "values": {"gap_slope_with_pressure_meV_per_GPa": 31.5, "gap_slope_with_log_volume_eV": -3.22, "least_direct_gap_slope_with_log_volume_eV": -3.22, "hydrostatic_bulk_modulus_GPa": 102}, "measured": ["Measured on Ca2SiO4 (P21/c): bulk modulus 103 GPa (powder)."], "ground_state": {"method": "r²SCAN", "program": "dft", "energy_above_hull_meV_per_atom": 35, "band_gap_eV": 4.99, "magnetic_order": "none"}, "notes_on_the_results": {"notes": ["With 2% less and more volume (steps of 0.02 in ln V), and the shape and atoms relaxed, the pressure changes by +2.14 and −1.95 GPa, which is a bulk modulus of 102 GPa. Each 1% of volume changes a by 0.07%, b by 0.12% and c by 0.72%, and the angles too.", "The r²SCAN gap changes by +65 meV when squeezed and by −64 meV when stretched, so dE/d ln V is −3.22 eV and dE/dP is 31.5 meV per GPa.", "The gap stays direct, so the least direct gap has nearly the same slope.", "The remaining notes are on the crystal's structure and ground state.", "The crystal lies 35 meV per atom above another structure of this formula, a measured one (COD 9014595) in space group Pnma."]}, "run_times": {"this_property": ["r²SCAN relaxation in a fixed cell, 9 runs (14 atoms, 224 k-points): from 7 s (1 step) to 15 s (3 steps) on 16 vCPUs, summing to 97 s.", "r²SCAN single point with band energies, 3 runs (14 atoms, 48 k-points): from 11 s (bands at 70 k-points) to 12 s (bands at 69 k-points) on 4 vCPUs (AMD EPYC), summing to 34 s.", "Together these used 28 vCPU-minutes."]}}